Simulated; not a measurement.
{"formula": "Nb3Al", "space_group": "Pm-3n", "property": "the elastic constants, and the bulk, shear and Young's moduli, in a hybrid", "method": {"name": "small strains in a hybrid, starting from the crystal as relaxed in r²SCAN0", "program": "dft", "run_in": "r²SCAN0", "in_general": "The crystal is strained slightly along each independent direction, in the hybrid that relaxed it and its own magnetic order. Each cell's atoms are relaxed on a coarse k-mesh, and r²SCAN's change of stress on a fine one corrects for that, except in a magnetic or correlated insulator, or where a strain nearly closes r²SCAN's gap. The moduli are Hill's means at 0 K. The DFT code relaxes the crystal and each strained cell's atoms, and gives the stresses. Our own scripts combine them and fit the constants.", "caveats": ["Those differ slightly, which adds to the error of any difference between the runs, and can by itself fail a check."]}, "caution": "Some of these results are doubtful; see the notes after them.", "structure": {"cell": {"a": 5.183}, "sites": [["Nb", "6c", 0.25, 0, 0.5], ["Al", "2a", 0, 0, 0]], "relaxed_in": "r²SCAN0", "starting_structure": "a calculated one from the Materials Project"}, "values": {"bulk_modulus_in_GPa": null, "shear_modulus_in_GPa": null, "Young's_modulus_in_GPa": null}, "notes_on_the_results": {"notes": ["There are no reliable elastic constants in r²SCAN0. A strained cell lies 2.2 meV per atom lower than it would if its stress were linear in the strain, so the stresses give no reliable elastic constants. That can happen where a strain lets an open shell's orbitals or spins settle into another state, or where the crystal is near an instability.", "A linear fit to the stresses all the same gives, in GPa, C₁₁ = 306, C₁₂ = 108, C₄₄ = 20.4 (atoms relaxed under strains of about 2%). Hill's mean of those gives a bulk modulus of 174 GPa and a shear modulus of 40.8 GPa. These numbers may be far off, and don't count as results."]}, "run_times": {"this_calculation": ["r²SCAN relaxation in a fixed cell for the elastic constants, 6 runs (8 atoms, 13×13×13 k-mesh, spin-polarised): from 14 s (1 step) to 4.7 min (7 steps) on 16 vCPUs, summing to 14 min.", "r²SCAN0 relaxation in a fixed cell for the elastic constants, 4 runs (8 atoms, 5×5×5 k-mesh, spin-polarised): from 74 s (1 step) to 5.9 min (5 steps) on 16 vCPUs, summing to 15 min.", "r²SCAN0 relaxation in a fixed cell for the elastic constants, with its SCF unconverged, 3 runs (8 atoms, 5×5×5 k-mesh, spin-polarised): 49 to 90 s each on 16 vCPUs (AMD EPYC), summing to 3.3 min.", "r²SCAN single point for the elastic constants, 10 runs (8 atoms, spin-polarised): from 10 s (5×5×5 k-mesh) to 18 s (128 k-points) on 4 vCPUs (AMD EPYC), summing to 2.4 min.", "r²SCAN single point for the elastic constants, 6 runs (8 atoms, 13×13×13 k-mesh, spin-polarised): 18 to 83 s each on 16 vCPUs, summing to 5.2 min.", "r²SCAN0 single point for the elastic constants, 2 runs (8 atoms, 128 k-points, spin-polarised): 2.6 to 2.7 min each on 16 vCPUs.", "r²SCAN0 single point for the elastic constants, with its SCF unconverged (8 atoms, 128 k-points, spin-polarised): 89 s on 16 vCPUs (Intel Xeon).", "Together these used 12 vCPU-hours."]}}